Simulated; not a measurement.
{"formula": "SrAg2HgBr6", "space_group": "R3", "property": "effective masses", "method": {"name": "r²SCAN+rVV10 without spin–orbit coupling or phonons, as the bare bands' conductivity masses, averaged over each edge's carriers at 300 K", "program": "The DFT code and BoltzTraP2 26.3.1", "known_error": "In our tests against HSE06 with spin–orbit coupling, r²SCAN's mean masses were 8% off for the electrons of 12 semiconductors and 13% off for the holes of nine, which were mostly too light."}, "notes": ["A carrier's mass is the harmonic mean over directions.", "The distance to the next band is the least at one k-point, among the states within 0.1 eV of the edge.", "Spin–orbit coupling on its heavy atoms can change the masses markedly.", "Spin–orbit coupling splits a degenerate valence top, and can make the holes' density-of-states mass lighter.", "The remaining notes are on the crystal's structure and ground state.", "r²SCAN+rVV10 puts Cu's and Ag's filled d levels too high, so such a compound's gap is typically 1 to 2 eV too narrow, and can close."], "values": {"electron_mass_mₑ": 0.39, "electron_masses_by_direction_mₑ": {"in the ab plane": 0.36, "along c": 0.45}, "electron_density_of_states_mass_mₑ": 0.37, "effective_density_of_conduction_states_at_300_K_per_cm3": 5.6e+18, "conduction_bottom_at": "Γ", "distance_to_the_next_conduction_band_eV": 1.97, "hole_mass_mₑ": 1.5, "hole_masses_by_direction_mₑ": {"in the ab plane": 1.6, "along c": 1.2}, "hole_density_of_states_mass_mₑ": 4.9, "effective_density_of_valence_states_at_300_K_per_cm3": 2.7e+20, "valence_top_at": "Γ", "distance_to_the_next_valence_band_eV": 0.0}, "structure": {"cell": {"a": 7.184, "c": 19.835}, "sites": [["Ag", "3a", 0, 0, 0], ["Ag", "3a", 0, 0, 0.4945], ["Sr", "3a", 0, 0, 0.1874], ["Hg", "3a", 0, 0, 0.6861], ["Br", "9b", 0.004, 0.3296, 0.0867], ["Br", "9b", 0.0158, 0.6396, 0.2585]], "relaxed_in": "r²SCAN+rVV10", "starting_structure": "a calculated one from the Alexandria database"}, "ground_state": {"method": "r²SCAN+rVV10", "program": "dft", "energy_above_hull_meV_per_atom": 55, "magnetic_order": "none"}, "notes_on_the_results": {"notes": ["Two bands meet at the valence top, to within 5 meV."]}, "run_times": {"this_property": ["r²SCAN+rVV10 single point with band energies, 5 runs (10 atoms, 50 k-points): from 7 s (bands at 40 k-points) to 81 s (bands at 279 k-points) on 16 vCPUs (Intel Xeon), summing to 3.3 min.", "r²SCAN+rVV10 single point with band energies, 2 runs (10 atoms, 50 k-points): 12 s (bands at 1 k-point) and 34 s (bands at 3 k-points) on 4 vCPUs (Intel Xeon).", "BoltzTraP2, band interpolation and Boltzmann transport (10 atoms, 3 bands, 559 irreducible k-points): 20 s on 4 vCPUs (Intel Xeon).", "Together these used 57 vCPU-minutes."]}}